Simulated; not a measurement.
{"formula": "Fe2As", "space_group": "P4/nmm", "property": "relaxed structure and ground state", "method": {"name": "HSEsol", "program": "dft", "in_general": "The crystal is relaxed with density functional theory in a plane-wave PAW code, using HSEsol, a hybrid of PBEsol with a quarter of exact exchange at short range, with spin. DFT starts from a learned potential's guess (PET-MAD or PET-OMat) where that lies near the starting structure, and from the starting structure too where the guess goes far. A few collinear magnetic orders are tried wherever a moment survives, and the relaxation keeps the starting symmetry unless such an order lowers it. All this is at 0 K, for perfectly ordered crystals, without zero-point energy, spin–orbit coupling, a Hubbard U or long-range dispersion forces. Here r²SCAN relaxes each crystal first and searches its magnetic orders. HSEsol then relaxes it again on a coarser k-mesh, and its energy is corrected to the usual mesh by the change that r²SCAN shows between the two. In HSE06, where we tested it, that leaves an error of about 2 meV per atom in an insulator, and up to 20 in a metal. Where both functionals give a crystal no moments and a gap of over 0.15 eV, and r²SCAN shows that the coarser mesh displaces its structure, that is corrected in the same way.", "caveats": ["In a magnetic alloy or element, HSEsol has several states of the d orbitals, and one of lower symmetry may lie below this one. In our tests in HSE06 one did in four of eight such metals, by 0.04 to 0.21 eV per atom. Opposed spins can themselves lower the symmetry and reach such a state, so the difference between the two orders may be off by as much.", "HSEsol keeps HSE06's screening length, which HSE06's authors chose partly by its agreement with 13 solids' measured band gaps."]}, "notes": ["In a magnetic alloy or element, HSEsol has several states of the d orbitals, and one of lower symmetry may lie below this one. In our tests in HSE06 one did in four of eight such metals, by 0.04 to 0.21 eV per atom. Opposed spins can themselves lower the symmetry and reach such a state, so the difference between the two orders may be off by as much.", "HSEsol began from r²SCAN's result, and ran on a coarser k-mesh. Its energy is corrected to the usual mesh by the change that r²SCAN shows between the two, which in a metal leaves it uncertain by 5 to 20 meV per atom."], "caution": "Some of these results are doubtful; see the notes after them.", "values": {"volume_Å3_per_atom": 13.74, "density_g_per_cm3": 7.52, "formation_energy_eV_per_atom": -0.1, "band_gap_eV": 0.0, "magnetic_order": "ferromagnetic", "net_spin_moment_μB_per_formula_unit": 5.9, "largest_atomic_spin_moment_μB": 3.05}, "structure": {"origin_choice": 2, "cell": {"a": 3.694, "c": 6.04}, "sites": [["Fe", "2a", 0.75, 0.25, 0], ["Fe", "2c", 0.25, 0.25, 0.3059], ["As", "2c", 0.25, 0.25, 0.7141]], "relaxed_in": "HSEsol", "starting_structure": "a measured one from the Crystallography Open Database", "before_relaxation": {"space_group": "P4/nmm", "origin_choice": 2, "cell": {"a": 3.627, "c": 5.973}, "sites": [["Fe", "2a", 0.75, 0.25, 0], ["Fe", "2c", 0.25, 0.25, 0.33], ["As", "2c", 0.25, 0.25, 0.735]]}}, "measured": ["Measured at an unlisted temperature: a = 3.627 Å and c = 5.973 Å (Arkiv foer Kemi, Mineralogi och Geologi, B 12, 1, 1935; COD 1011298). Cells that old were often given in kX units, and so may be 0.2% too short. The relaxed volume is 4.9% larger. In the measured cell, the relaxed fractional coordinates put every atom within 0.15 Å of its measured place. One Fe atom's 4 nearest As in the measured crystal lie at a mean of 2.41 Å, and in the relaxed one the same atoms lie at a mean of 2.53 Å. One Fe atom's 4 nearest Fe in the measured crystal lie at a mean of 2.68 Å, and in the relaxed one the same atoms lie at a mean of 2.61 Å. Either the calculation or the measurement may be at fault, since published coordinates are often much less sure than the cell."], "notes_on_the_results": {"notes": ["Relaxed Fe₂As: space group P4/nmm, 6 atoms in the primitive cell, 13.74 Å³ per atom, 7.52 g/cm³", "Neighbours: Fe1 has 4 As at 2.53 Å and 8 Fe at 2.61 Å [FeAs₄ tetrahedron, angles 94 to 118°]. Fe2 has 5 As (1 at 2.47 and 4 at 2.61 Å) and 4 Fe at 2.61 Å. As has 9 Fe (1 at 2.47, 4 at 2.53 and 4 at 2.61 Å).", "DFT ends in this structure both from the starting structure and from a learned potential's guess. Those two relaxations were in r²SCAN, from whose result HSEsol went on.", "Formation energy: −0.100 eV per atom, from ferromagnetic bcc Fe (space group Im-3m) and black As (space group Cmce; HSEsol puts this form 19 meV per atom lower than grey As).", "Magnetism: undecided, since HSEsol can't rank its best parallel and opposed orders. The results here are for the one that is ferromagnetic, with a net moment of 5.90 μB per formula unit (μ₀M = 1.668 T). The moments within atomic spheres, whose radii are about 0.4 of each atom's shortest bond and so grow with it, are Fe1 3.05, Fe2 3.03, As −0.03 μB. r²SCAN searched the magnetic orders from 16 collinear starts, and its best with opposed spins was then relaxed in HSEsol too. In HSEsol that lies 11.8 meV per Fe above parallel spins, give or take 30 on these k-meshes, which is too little to rank them. In r²SCAN itself, the best order with opposed spins lies 4.5 meV per Fe below parallel spins.", "r²SCAN had relaxed the crystal to 13.98 Å³ per atom.", "Band gap (HSEsol): none, so it is a metal. The run keeps the crystal's symmetry, so it would miss a gap that needs orbitals or charges to order."]}, "run_times": {"this_calculation": ["r²SCAN single point, 19 runs: from 4 s (6 atoms, 384 k-points, light settings) to 29 s (6 atoms, 972 k-points, spin-polarised) on 4 vCPUs, summing to 4.1 min.", "r²SCAN single point, 8 runs (spin-polarised): from 9 s (12 atoms, 250 k-points, light settings) to 18 s (24 atoms, 128 k-points, light settings) on 16 vCPUs, summing to 95 s.", "r²SCAN relaxation, 6 runs (spin-polarised): from 13 s (6 atoms, 490 k-points, 8 steps) to 60 s (24 atoms, 128 k-points, 8 steps) on 16 vCPUs, summing to 2.5 min.", "r²SCAN relaxation (6 atoms, 192 k-points, spin-polarised, 6 steps): 18 s on 4 vCPUs (AMD EPYC).", "r²SCAN single point (6 atoms, 384 k-points, spin-polarised, light settings): 10 s on 4 vCPUs (AMD EPYC).", "HSEsol single point, 2 runs (12 atoms, 147 k-points, spin-polarised): 1.9 to 2.5 min each on 32 vCPUs (AMD EPYC).", "HSEsol single point, 2 runs (6 atoms, 294 k-points, spin-polarised): 73 to 87 s each on 16 vCPUs (AMD EPYC).", "HSEsol relaxation (12 atoms, 147 k-points, spin-polarised, 4 steps): 6.7 min on 32 vCPUs (AMD EPYC).", "HSEsol relaxation (6 atoms, 294 k-points, spin-polarised, 10 steps): 11 min on 16 vCPUs (AMD EPYC).", "Together these used 11 vCPU-hours."]}}